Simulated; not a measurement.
{"formula": "CdIn2S4", "space_group": "Fd-3m", "property": "relaxed structure and ground state", "method": {"name": "r²SCAN+D3", "program": "dft", "in_general": "The crystal is relaxed with density functional theory in a plane-wave PAW code, using r²SCAN+D3, with spin. That is r²SCAN, a meta-GGA functional, with the D3(BJ) correction for dispersion forces. DFT starts from a learned potential's guess (PET-MAD or PET-OMat) where that lies near the starting structure, and from the starting structure too where the guess goes far. A few collinear magnetic orders are tried wherever a moment survives, and the relaxation keeps the starting symmetry unless such an order lowers it. All this is at 0 K, for perfectly ordered crystals, without zero-point energy, spin–orbit coupling or a Hubbard U. D3 adds an attraction between pairs of atoms, whose strength goes by their elements and their numbers of neighbours. It is used with Becke–Johnson damping and without its three-body term. D4 has one, but its pair terms differ too, since they depend on charges and have other fitted numbers. In the binding between layers, chains or molecules, that difference outweighed the triples in about half of 38 crystals that we compared. For some elements the pairs' strength can change abruptly with the number of neighbours, which put steps of up to 75 meV per atom in the energies of their measured crystals as we scaled the cells. Such steps turned up with Cr, Mn, Fe, Co, Ni, Ge, Mo, Tc, Ru, Pd, In, Sn, W, Re, Tl and Pb, though seldom with some of them.", "caveats": ["It is calculated as a normal spinel, with all the Cd on the tetrahedral sites. Real samples can be partly inverted."]}, "notes": ["The dispersion term of r²SCAN+D3 can change abruptly with an atom's number of neighbours. As we scaled measured crystals' cells, this put steps of up to 5 meV per atom in the energies of some with In. We didn't check this crystal or its elements' references for such a step. One could make its cell and energy wrong."], "structure": {"origin_choice": 2, "cell": {"a": 10.867}, "sites": [["Cd", "8a", 0.125, 0.125, 0.125], ["In", "16d", 0.5, 0.5, 0.5], ["S", "32e", 0.2593, 0.2593, 0.2593]], "relaxed_in": "r²SCAN+D3", "starting_structure": "a measured one from the Crystallography Open Database", "before_relaxation": {"space_group": "Fd-3m", "origin_choice": 2, "cell": {"a": 10.797}, "sites": [["Cd", "8a", 0.125, 0.125, 0.125], ["In", "16d", 0.5, 0.5, 0.5], ["S", "32e", 0.261, 0.261, 0.261]]}}, "values": {"volume_Å3_per_atom": 22.92, "density_g_per_cm3": 4.87, "formation_energy_eV_per_atom": -0.827, "band_gap_eV": 1.85, "least_direct_gap_eV": 1.98, "magnetic_order": "none"}, "measured": ["Measured at an unlisted temperature: a = 10.797 Å (Hahn and Klingler, Zeitschrift für anorganische und allgemeine Chemie, 1950; COD 9012323). The relaxed volume is 2.0% larger. In the measured cell, the relaxed fractional coordinates put every atom within 0.04 Å of its measured place."], "notes_on_the_results": {"notes": ["Relaxed CdIn₂S₄: space group Fd-3m, 14 atoms in the primitive cell, 22.92 Å³ per atom, 4.87 g/cm³", "Neighbours: Cd has 4 S at 2.53 Å [CdS₄ tetrahedron]. In has 6 S at 2.62 Å [InS₆ octahedron, angles 85 to 95°]. S has 1 Cd at 2.53 Å and 3 In at 2.62 Å. The shortest In–In distance is 3.84 Å.", "Formation energy: −0.827 eV per atom, from hcp Cd (space group P6_3/mmc), fcc In (space group Fm-3m, not its usual form) and orthorhombic S₈ (space group Fddd).", "Magnetism: no moments survive from a start with parallel spins.", "Band gap (r²SCAN+D3): 1.85 eV, indirect, from a point near k = (0.59, 0.59, 0) to Γ. The least direct gap is 1.98 eV, at Γ. Here k is in the reciprocal axes of the conventional cell."]}, "run_times": {"this_calculation": ["r²SCAN+D3 single point, 2 runs (14 atoms): 5 s (5×5×5 k-mesh) and 10 s (3×3×3 k-mesh, spin-polarised) on 4 vCPUs (AMD EPYC).", "r²SCAN+D3 relaxation (14 atoms, 3×3×3 k-mesh, 5 steps): 12 s on 4 vCPUs (AMD EPYC).", "r²SCAN+D3 single point with band energies, 3 runs (14 atoms, 3×3×3 k-mesh): from 7 s (bands at 21 k-points) to 12 s (bands at 9 k-points) on 4 vCPUs, summing to 27 s.", "s-dftd3, D3 dispersion energies at several volumes (14 atoms): 2 s on 4 vCPUs (AMD EPYC).", "Together these used 3.7 vCPU-minutes."]}}